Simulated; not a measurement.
{"formula": "MgSnO3", "space_group": "R-3", "property": "point defect", "of": {"defect": "interstitial H"}, "method": {"name": "HSE06 supercell at one k-point, with the atoms held where r²SCAN left them after a search in PBEsol, and corrected for its size", "program": "VASP 6.6.1, with our DFT code for the band gap and the permittivities, and pydefect 0.10.1 for the correction", "known_error": "Hydrogen's levels were 0.09 eV from measured ones on average in eight semiconductors, though in wide gaps it came out deep where a shallow state is also seen."}, "notes": ["Charges from +1 to −1 were calculated, in a supercell of 80 atoms whose images lie 10.5 Å apart. There, at one mean-value k-point, away from Γ, VASP relaxed ten defect structures with PBEsol, and then, with r²SCAN, the best at each charge that the defect held. A relaxation stops, often at its first step in the second functional, once it is predicted to gain under 4 meV more in the first or 8 meV in the second, and that gain is counted. One that runs out of steps may have up to 50 meV left. The size correction (after Kumagai and Oba) uses a static permittivity of 9.7 to 10.4 by axis.", "VASP then ran HSE06 on three of the defect's structures and on the perfect cell, with the atoms held. Those are the states that were stable in r²SCAN or might become so, and the hybrid hasn't tested any other charge. The valence-band top is the perfect cell's highest level, moved by r²SCAN's step from its k-point to the true top, and the gap of 4.5 eV is HSE06's by our DFT code. These values leave out spin–orbit coupling, which hardly changes the ground state's gap.", "Only its likeliest places were calculated, so a lower one may have been missed. Only the nearest neighbours are listed, so longer bonds may be left out.", "The remaining notes are on the crystal's structure and ground state.", "The gap in r²SCAN is typically 20 to 30% too narrow, by our tests."], "caution": "Some of these results are doubtful; see the notes after them.", "structure": {"cell": {"a": 5.265, "c": 14.102}, "sites": [["Mg", "6c", 0, 0, 0.1435], ["Sn", "6c", 0, 0, 0.3523], ["O", "18f", 0.0056, 0.3031, 0.2512]], "relaxed_in": "r²SCAN", "starting_structure": "a calculated one from the Materials Project"}, "values": {"host_band_gap_eV": 4.51, "stable_charges": [1, 0], "transition_levels": [{"charges": "+1/0", "above_valence_band_eV": 4.47, "below_conduction_band_eV": 0.04, "kind": "shallow donor"}]}, "ground_state": {"method": "r²SCAN", "program": "our DFT code", "energy_above_hull_meV_per_atom": 9, "magnetic_order": "none"}, "notes_on_the_results": {"notes": ["As the Fermi level rises through the gap, the defect's charge goes from +1 to 0. (+1/0) is shallow: no deeper state of its electron was found, and a hydrogen-like model with a calculated band mass of 0.32 free-electron masses binds it by roughly 0.044 eV. No negative state was found to be stable in the gap (though −1 misses by only 0.01 eV).", "Counting from the valence-band top, the study from r²SCAN's energies, in the same gap, has (+1/−1) at 4.38 eV.", "At a charge of +1, it has 1 O at 1.01 Å.", "A shallow level's depth isn't the hybrid's own, since the model takes its mass and permittivity from the study in r²SCAN. HSE06 often makes so wide a gap too narrow, by a few tenths of an eV or, in the widest, by over 2 eV, so levels may lie further from one edge or both than is given, and one just inside the true gap may be missed."]}, "run_times": {"this_property": ["Our DFT code, r²SCAN single point (10 atoms, 98 k-points): 7 s on 4 vCPUs (Intel Xeon Platinum 8259CL).", "Our DFT code, HSE06 single point with band energies (10 atoms, 4×4×4 k-mesh, bands at 2 k-points): 11 s on 16 vCPUs (AMD EPYC).", "Our DFT code, r²SCAN single point with band energies (10 atoms, 196 k-points, bands at 4 k-points): 7 s on 4 vCPUs (Intel Xeon Platinum 8488C).", "Our DFT code, r²SCAN DFPT Γ-point phonons, permittivity and Born charges with their ground state (10 atoms, 98 k-points, further k-points of its own for the field's response): 9 s on 16 vCPUs (AMD EPYC).", "pydefect, finite-size charge corrections, 18 runs: 2 to 4 s each on 4 vCPUs (AMD EPYC), summing to 49 s.", "Its runs, timed or not, include those on the perfect crystal, and the semilocal search for the defect's structures."]}}